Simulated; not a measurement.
{"formula": "TaSe3", "space_group": "Pmmn", "property": "electric field gradients and quadrupole couplings", "method": {"name": "r²SCAN+rVV10", "program": "dft", "known_error": "In our tests on 74 crystals, 83 quadrupole couplings of various elements lay typically 10% from the measured ones, and within 25% four times in five, though small ones can be far off."}, "notes": ["The gradients are for atoms at rest. Vzz is the tensor's principal value of largest size. A coupling is the size of eQVzz/h, for the isotope's tabulated quadrupole moment Q (Stone, IAEA, INDC(NDS)-0833, 2021). A site's number counts its element's sites in the structure's order.", "Spin–orbit coupling is left out, which can move the gradients at and beside Ta. In our tests it moved some heavy elements' by next to nothing, and Bi's in Bi₂Se₃ by over half."], "caution": "Some of these results are doubtful; see the notes after them.", "values": {"sites": {"Ta": {"Vzz_1e21_V_per_m2": 5.98, "asymmetry": 0.6, "Vzz_axis": "along b", "isotope": "181Ta", "quadrupole_coupling_size_MHz": 458, "highest_NQR_line_MHz": 94.5}, "Se1": {"Vzz_1e21_V_per_m2": -11.7, "asymmetry": 0.4}, "Se2": {"Vzz_1e21_V_per_m2": 15.8, "asymmetry": 0.52}}}, "structure": {"origin_choice": 2, "cell": {"a": 3.416, "b": 8.021, "c": 6.642}, "sites": [["Ta", "2a", 0.25, 0.25, 0.012], ["Se", "2b", 0.25, 0.75, 0.6977], ["Se", "4e", 0.25, 0.5665, 0.1955]], "relaxed_in": "r²SCAN+rVV10", "starting_structure": "a calculated one from the Alexandria database"}, "ground_state": {"method": "r²SCAN+rVV10", "program": "dft", "energy_above_hull_meV_per_atom": 89, "magnetic_order": "none"}, "notes_on_the_results": {"notes": ["By Löwdin's projections, Ta's d orbitals hold 3.81 electrons, and dxy + dx²−y² − (dxz + dyz)/2 − dz² is −0.06, with z along the axis of Vzz. These counts move charge from anions to cations, so they compare only between sites with like neighbours, and to about 0.03 electron. A positive imbalance makes Vzz more positive, but uneven p orbitals, which aren't counted, often outweigh it.", "At Se1 and Se2, a coarser mesh of k-points may change the gradient by up to a quarter, or by 0.04 × 10²¹ V/m² where it is small.", "The remaining notes are on the crystal's structure and ground state.", "The crystal lies 89 meV per atom above another structure of this formula, one from the Materials Project in space group P2_1/m."]}, "run_times": {"this_property": ["r²SCAN+rVV10 single point with electric field gradients, 2 runs (8 atoms): 16 s (1,008 k-points) and 22 s (2,142 k-points) on 16 vCPUs (Intel Xeon).", "r²SCAN+rVV10 single point (8 atoms, 480 k-points): 21 s on 4 vCPUs (AMD EPYC).", "Together these used 12 vCPU-minutes."]}}